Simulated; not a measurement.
{"material": "Au(111) on Ta₂Si(101) (CuAl₂ structure)", "family": "metal films on silicides and a germanide", "design": {"metal": "Au(111)", "substrate": "Ta2Si(101)"}, "interface": "Au(111) on Ta₂Si(101) (CuAl₂ structure)", "metal_structure": "fcc", "model": "A clean film on a clean face, at 0 K. It is strained to a common cell with at least six of its atoms to a layer, and never to a smaller one or a multiple of that, even where the two lattices match, so it usually meets the face at many different sites. The work of adhesion is the work to part them, or twice the metal's surface energy if that is less. The contact angle follows from it by the Young–Dupré equation.", "method": "r²SCAN+rVV10 with PAW at 450 eV, in the DFT code. The learned potential PET-MAD searched for the face's reconstruction and the film's placing, and DFT relaxed the lowest that it found, with the ceramic's lower half held and the film's outer layers rigid. There is no dipole correction. Each material's crystal and surface energy, and an insulator's band edges, were calculated once beforehand, and aren't among this design's timed runs.", "check_against_measurements": {"summary": "No measurement of wetting was found for these crystals, so the values are unchecked. On insulating oxides and halides, the same method's changes were 0.73 J/m² off, against 0.84 for predicting none.", "properties": {}}, "work_of_adhesion_J_per_m2": 2.45, "work_to_part_J_per_m2": 3.23, "work_to_part_before_sides_relax_J_per_m2": 4.07, "work_to_part_by_PET_MAD_J_per_m2": 2.67, "given_back_as_sides_relax_J_per_m2": {"film": 0.73, "ceramic": 0.11}, "contact_angle_degrees": 0, "metal_surface_energy_J_per_m2": 1.22, "ceramic_surface_energy_mean_of_both_faces_J_per_m2": 3.06, "first_layer_above_highest_ceramic_atom_angstrom": 1.95, "first_layer_to_nearest_ceramic_atom": {"Au–Ta": {"least_angstrom": 2.69, "mean_angstrom": 2.78, "film_atoms": 7, "film_atoms_near_the_least": 7, "near_means_within_angstrom": 0.35}, "Au–Si": {"least_angstrom": 2.43, "mean_angstrom": 2.81, "film_atoms": 7, "film_atoms_near_the_least": 4, "near_means_within_angstrom": 0.35}}, "in_the_top_angstrom_of_a_cell_of_the_bare_face": "1 Si and 2 Ta", "area_angstrom2": 48.9, "film_principal_strains": [0.0013, -0.0408], "angle_as_laid_between_film_shortest_in_plane_bond_and_face_shortest_repeat_degrees": 14.5, "k_mesh": [5, 3, 1], "crystals": ["Ta₂Si is indexed in I4/mcm, with a = 6.153 Å, c = 5.041 Å, as DFT relaxed it. It started from the Materials Project's entry mp-2783, which PET-MAD relaxed first."], "structure_relaxed_by_PET_MAD": {"cell_angstrom": [[5.028, 0.0, 0.0], [2.502, 9.734, 0.0], [0.0, 0.0, 30.812]], "elements": ["Ta", "Ta", "Si", "Si", "Ta", "Ta", "Ta", "Ta", "Si", "Si", "Ta", "Ta", "Ta", "Ta", "Si", "Si", "Ta", "Ta", "Ta", "Ta", "Si", "Si", "Ta", "Ta", "Ta", "Ta", "Si", "Si", "Ta", "Ta", "Ta", "Ta", "Si", "Si", "Ta", "Ta", "Au", "Au", "Au", "Au", "Au", "Au", "Au", "Au", "Au", "Au", "Au", "Au", "Au", "Au", "Au", "Au", "Au", "Au", "Au", "Au", "Au", "Au", "Au", "Au", "Au", "Au", "Au", "Au"], "positions_angstrom": [[4.283, 3.185, 5.583], [3.02, 8.052, 5.583], [1.822, 2.457, 5.5], [5.587, 7.324, 5.5], [3.151, 0.211, 6.112], [1.888, 5.078, 6.112], [0.558, 0.839, 7.254], [4.323, 5.706, 7.254], [5.666, 3.444, 7.668], [4.403, 8.31, 7.668], [3.126, 2.754, 7.96], [6.89, 7.62, 7.96], [3.117, 0.24, 9.278], [1.854, 5.107, 9.278], [4.363, 4.405, 9.57], [3.1, 9.272, 9.57], [0.628, 2.134, 9.935], [4.392, 7.001, 9.935], [3.068, 2.742, 11.187], [6.83, 7.618, 11.171], [4.39, 0.492, 11.569], [3.125, 5.354, 11.551], [5.636, 4.636, 11.896], [4.37, 9.518, 11.908], [0.644, 2.158, 13.167], [4.384, 7.025, 13.128], [3.137, 1.444, 13.505], [1.853, 6.314, 13.452], [3.245, 4.064, 13.819], [6.971, 8.916, 13.84], [5.724, 4.705, 15.15], [4.359, 9.555, 15.148], [1.974, 2.407, 15.506], [5.622, 7.262, 15.51], [4.527, 1.742, 15.696], [3.152, 6.644, 15.619], [0.894, 3.417, 17.795], [3.79, 1.727, 18.3], [1.416, 0.605, 17.905], [1.617, 6.105, 17.894], [3.403, 4.175, 16.766], [6.838, 8.948, 16.834], [4.218, 7.581, 17.977], [3.073, 3.25, 20.476], [0.6, 1.822, 20.478], [3.068, 0.358, 20.535], [3.157, 5.99, 20.278], [5.613, 4.603, 20.338], [3.071, 8.768, 20.372], [5.661, 7.355, 20.403], [4.752, 3.154, 22.945], [2.24, 1.764, 22.945], [-0.272, 0.373, 22.945], [4.749, 5.935, 22.945], [2.237, 4.545, 22.945], [4.745, 8.716, 22.945], [2.233, 7.326, 22.945], [1.4, 3.154, 25.312], [3.916, 1.764, 25.312], [1.404, 0.373, 25.312], [1.397, 5.935, 25.312], [3.913, 4.545, 25.312], [6.421, 8.716, 25.312], [3.909, 7.326, 25.312]]}, "structure_relaxed_by_DFT": {"cell_angstrom": [[5.028, 0.0, 0.0], [2.502, 9.734, 0.0], [0.0, 0.0, 30.812]], "elements": ["Ta", "Ta", "Si", "Si", "Ta", "Ta", "Ta", "Ta", "Si", "Si", "Ta", "Ta", "Ta", "Ta", "Si", "Si", "Ta", "Ta", "Ta", "Ta", "Si", "Si", "Ta", "Ta", "Ta", "Ta", "Si", "Si", "Ta", "Ta", "Ta", "Ta", "Si", "Si", "Ta", "Ta", "Au", "Au", "Au", "Au", "Au", "Au", "Au", "Au", "Au", "Au", "Au", "Au", "Au", "Au", "Au", "Au", "Au", "Au", "Au", "Au", "Au", "Au", "Au", "Au", "Au", "Au", "Au", "Au"], "positions_angstrom": [[4.283, 3.185, 5.583], [3.02, 8.052, 5.583], [1.822, 2.457, 5.5], [5.587, 7.324, 5.5], [3.151, 0.211, 6.112], [1.888, 5.078, 6.112], [0.558, 0.839, 7.254], [4.323, 5.706, 7.254], [5.666, 3.444, 7.668], [4.403, 8.31, 7.668], [3.126, 2.754, 7.96], [6.89, 7.62, 7.96], [3.117, 0.24, 9.278], [1.854, 5.107, 9.278], [4.363, 4.405, 9.57], [3.1, 9.272, 9.57], [0.628, 2.134, 9.935], [4.392, 7.001, 9.935], [3.097, 2.749, 11.197], [6.859, 7.621, 11.193], [4.382, 0.49, 11.564], [3.118, 5.361, 11.556], [5.628, 4.663, 11.87], [4.363, 9.535, 11.872], [0.606, 2.146, 13.169], [4.352, 7.016, 13.174], [3.091, 1.456, 13.491], [1.812, 6.324, 13.471], [3.157, 4.064, 13.815], [6.902, 8.919, 13.83], [5.642, 4.705, 15.119], [4.336, 9.574, 15.123], [1.913, 2.411, 15.523], [5.583, 7.248, 15.572], [4.47, 1.695, 15.665], [3.13, 6.558, 15.637], [0.814, 3.441, 17.756], [3.809, 1.635, 18.269], [1.423, 0.598, 17.849], [1.615, 6.08, 17.901], [3.33, 4.104, 16.778], [6.856, 8.909, 16.804], [4.221, 7.586, 17.956], [3.091, 3.248, 20.377], [0.62, 1.828, 20.399], [3.05, 0.339, 20.484], [3.175, 5.999, 20.252], [5.631, 4.592, 20.295], [3.066, 8.772, 20.301], [5.674, 7.339, 20.347], [4.753, 3.161, 22.802], [2.24, 1.77, 22.802], [-0.272, 0.38, 22.802], [4.749, 5.942, 22.802], [2.237, 4.552, 22.802], [4.746, 8.723, 22.802], [2.233, 7.332, 22.802], [1.401, 3.161, 25.169], [3.917, 1.77, 25.169], [1.404, 0.38, 25.169], [1.397, 5.942, 25.169], [3.913, 4.552, 25.169], [6.422, 8.723, 25.169], [3.909, 7.332, 25.169]]}, "work_of_adhesion_is_capped": "The calculated work to part is larger than the metal's own work of cohesion, so the work of adhesion is the latter. The work to part is the interface's, and a margin of under about 0.1 J/m² doesn't settle which would break first.", "notes_on_the_results": {"warnings": ["In every placing that PET-MAD tried, some atom left its layer, so this interface is not abrupt."]}, "run_times": ["search of a film's placings with PET-MAD (64 atoms): 61 s on 16 vCPUs (AMD EPYC).", "r²SCAN+rVV10 relaxation of a slab, 5 runs (28 to 64 atoms): 99 to 926 s each on 16 vCPUs (AMD EPYC, Intel Xeon)."]}